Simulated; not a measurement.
{"formula": "Mg5Pd2Sn2", "space_group": "Cmce", "property": "plasma frequency and Fermi velocity", "method": {"name": "r²SCAN", "program": "The DFT code and BoltzTraP2 26.3.1", "known_error": "In our tests on 28 metals, its plasma frequencies missed the measured ones by 13% in the median and were mostly too high, most of all in the magnets Fe and FeSn, at 1.7 and 2.6 times the measured."}, "notes": ["BoltzTraP2 interpolated the bands from 1708 irreducible k-points. The sums over the Fermi surface are at 300 K, without spin–orbit coupling. The plasma frequency is Drude's, unscreened. All electrons are taken to have one mean free path λ, which isn't calculated. Correlations that make electrons heavier are left out."], "values": {"plasma_frequency_eV": 5.13, "rms_fermi_velocity_1e5_m_per_s": 7.43, "resistivity_times_mean_free_path_1e-16_ohm_m2": 15.7, "lowest_plasma_frequency_eV": 3.59, "highest_plasma_frequency_eV": 5.78, "resistivity_times_mean_free_path_along_best_axis_1e-16_ohm_m2": 13.0, "resistivity_times_mean_free_path_along_worst_axis_1e-16_ohm_m2": 24.7}, "structure": {"cell": {"a": 17.473, "b": 6.436, "c": 6.676}, "sites": [["Mg", "4a", 0, 0, 0], ["Mg", "16g", 0.1162, 0.1683, 0.3319], ["Pd", "8f", 0, 0.1356, 0.6429], ["Sn", "8d", 0.2336, 0, 0]], "relaxed_in": "r²SCAN", "starting_structure": "a calculated one from the Alexandria database"}, "ground_state": {"method": "r²SCAN", "program": "dft", "energy_above_hull_meV_per_atom": 126, "magnetic_order": "none"}, "notes_on_the_results": {"notes": ["The plasma frequency is 5.78 eV along b, 5.71 along c and 3.59 along a, with a root mean square of 5.13. On their own k-mesh, these sums have 0.38 states per eV and atom at the Fermi level.", "The resistivity times λ is 13.0 × 10⁻¹⁶ Ω m² along c, 13.7 along b and 24.7 along a, with a harmonic mean of 15.7."]}, "run_times": {"this_property": ["r²SCAN single point with band energies, 10 runs (18 atoms, 120 k-points): from 14 s (bands at 268 k-points) to 88 s (bands at 854 k-points) on 16 vCPUs, summing to 7.5 min.", "BoltzTraP2, band interpolation and Boltzmann transport, 5 runs (18 atoms): from 6 s (8 bands, 42 irreducible k-points) to 25 s (10 bands, 1,708 irreducible k-points) on 4 vCPUs, summing to 67 s.", "Together these used 2.1 vCPU-hours."]}}